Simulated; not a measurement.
{"formula": "GeSb2Te4", "space_group": "R-3m", "property": "phonon spectrum", "method": {"name": "harmonic phonons by finite displacements in r²SCAN+rVV10", "program": "The DFT code for the forces and phonopy 4.13 for the interpolation, with our own scripts for the force constants and sums", "known_error": "In our tests of r²SCAN on insulators without moments, the highest optical frequency at Γ, without any longitudinal shift, was typically 1.3% from the measured one (91 crystals) and the entropy at 298 K 1.2% (62), with nine in ten within about 6 and 4%, but one soft polar mode was 30% too low."}, "notes": ["The force constants are from frozen waves at 4 distinct wavevectors, on a superlattice that is at least 8 Å across.", "The LO–TO splitting is from Born charges and ε∞ found by perturbation theory with r²SCAN.", "The sums over the modes are given whether or not the crystal survives to each temperature, and leave out anharmonicity and thermal expansion.", "An instability between the calculated wavevectors could be missed, as could a weak one to a uniform strain.", "The Debye temperature is that of a Debye spectrum with the same mean frequency, and can lie far from the usual one, which rests on the sound waves.", "The dispersion's lines are in the reciprocal axes of the conventional cell, and run from Γ up to the wave that doubles the primitive cell. A point with * is interpolated, which is least sure for the lowest branches, and can make a real mode imaginary. At ζ = 0 the longitudinal modes have their shift for that direction. On a superlattice under 10 Å across, a low mode with * can be off by half or more, as one was in our test of HfVGe.", "Wavevectors q are in the reciprocal axes of the conventional cell.", "The values leave out spin–orbit coupling.", "The remaining notes are on the crystal's structure and ground state.", "Without spin–orbit coupling, a narrow gap in r²SCAN+rVV10 of a compound of Sb, Te, Hg or Tl can be too wide as well as too narrow.", "With spin–orbit coupling a gap in r²SCAN+rVV10 is usually too narrow, so it needn't be nearer the real one than the gap without."], "caution": "Some of these results are doubtful; see the notes after them.", "values": {"has_imaginary_modes": false, "highest_frequency_cm-1": 174, "optical_frequencies_at_gamma_cm-1": [11, 11, 35, 35, 53, 67, 67, 87, 104, 104, 108, 108, 117, 117, 118, 133, 170, 174], "frequencies_at_zone_boundary_cm-1": {"q = (0, 0, 3/2)": [10, 10, 22, 33, 33, 45, 53, 53, 68, 68, 91, 99, 99, 106, 106, 118, 118, 119, 155, 171, 174], "q = (0, 1/2, 1)": [25, 41, 51, 54, 65, 72, 75, 75, 78, 81, 83, 92, 98, 105, 106, 108, 109, 113, 114, 149, 160], "q = (1/2, 0, 1/2)": [26, 39, 54, 57, 62, 66, 71, 78, 79, 82, 91, 92, 96, 104, 106, 107, 107, 113, 115, 150, 160]}, "dispersion_cm-1": {"(ζ, 0, 0)": {"ζ = 0": [0, 0, 0, 11, 35, 35, 53, 67, 67, 87, 104, 104, 108, 108, 117, 117, 118, 133, 137, 170, 174], "ζ = 3/8*": [38, 45, 50, 56, 67, 72, 75, 79, 81, 85, 90, 94, 98, 100, 104, 106, 110, 116, 121, 149, 158], "ζ = 3/4*": [38, 47, 49, 51, 65, 69, 69, 76, 78, 88, 95, 98, 99, 101, 101, 111, 120, 134, 139, 149, 158], "ζ = 9/8*": [28, 31, 38, 38, 49, 49, 58, 67, 70, 87, 99, 103, 104, 109, 113, 114, 119, 131, 150, 162, 166], "ζ = 3/2": [25, 41, 51, 54, 65, 72, 75, 75, 78, 81, 83, 92, 98, 105, 106, 108, 109, 113, 114, 149, 160]}, "(ζ, ζ, 0)": {"ζ = 0": [0, 0, 0, 11, 35, 35, 53, 67, 67, 87, 104, 104, 108, 108, 117, 117, 118, 133, 137, 170, 174], "ζ = 1/6*": [42, 48, 55, 56, 63, 69, 71, 80, 80, 85, 93, 96, 97, 99, 101, 109, 120, 133, 142, 142, 145], "ζ = 1/4*": [48, 48, 60, 65, 67, 72, 73, 85, 86, 90, 91, 93, 94, 98, 101, 103, 106, 121, 123, 136, 139], "ζ = 1/3*": [48, 50, 60, 61, 64, 79, 79, 89, 89, 94, 94, 94, 95, 95, 99, 109, 109, 112, 112, 128, 129], "ζ = 1/2": [25, 41, 51, 54, 65, 72, 75, 75, 78, 81, 83, 92, 98, 105, 106, 108, 109, 113, 114, 149, 160]}, "(0, 0, ζ)": {"ζ = 0": [0, 0, 0, 11, 11, 35, 35, 53, 67, 67, 90, 104, 104, 108, 108, 117, 117, 118, 153, 171, 174], "ζ = 3/8*": [4, 4, 7, 21, 21, 35, 35, 52, 67, 67, 90, 104, 104, 108, 108, 117, 117, 118, 153, 171, 174], "ζ = 3/4*": [7, 7, 14, 33, 33, 38, 38, 50, 67, 67, 91, 103, 103, 107, 107, 118, 118, 118, 154, 171, 174], "ζ = 9/8*": [9, 9, 19, 33, 33, 47, 48, 48, 67, 67, 91, 101, 101, 106, 106, 118, 118, 119, 155, 171, 174], "ζ = 3/2": [10, 10, 22, 33, 33, 45, 53, 53, 68, 68, 91, 99, 99, 106, 106, 118, 118, 119, 155, 171, 174]}}, "density_of_states": {"bin_width_cm-1": 10, "percent_of_modes": [0, 0, 1, 2, 9, 7, 9, 10, 10, 15, 14, 7, 4, 3, 5, 3, 1, 0]}, "mean_frequency_cm-1": 90, "mean_frequency_by_element_cm-1": {"Ge": 91, "Sb": 89, "Te": 91}, "debye_temperature_of_the_mean_frequency_K": 173, "widest_gap_cm-1": 0, "zero_point_energy_meV_per_atom": 16.8, "vibrational_free_energy_meV_per_atom": {"50 K": 15, "100 K": 7, "200 K": -25, "298 K": -69, "600 K": -247, "1000 K": -545}, "vibrational_entropy_J_per_K_mol_atoms": {"50 K": 9.1, "100 K": 22.0, "200 K": 37.9, "298 K": 47.6, "600 K": 64.8, "1000 K": 77.6}, "isochoric_heat_capacity_J_per_K_mol_atoms": {"50 K": 14.8, "100 K": 21.5, "200 K": 24.0, "298 K": 24.5, "600 K": 24.8, "1000 K": 24.9}, "isochoric_specific_heat_at_298_K_J_per_g_K": 0.208, "mean_on_site_force_constant_N_per_m": {"Ge": 40, "Sb": 68, "Te": 67}, "rms_displacement_along_one_axis_at_298_K_Å": {"Ge": 0.138, "Sb": 0.123, "Te": 0.102}, "rms_displacement_along_one_axis_at_0_K_Å": {"Ge": 0.054, "Sb": 0.044, "Te": 0.04}, "rms_displacement_by_axis_at_298_K_Å": {"Ge": {"c": 0.152, "perpendicular to c": 0.131}, "Sb": {"c": 0.141, "perpendicular to c": 0.113}, "Te": {"c": 0.11, "perpendicular to c": 0.098}}}, "measured": ["Measured: Debye temperature 164 K (trigonal layered septuple-layer structure with Ge/Sb site disorder, single crystal, calorimetric, low-temperature heat capacity fit).", "Measured on GeSb2Te4 (alloy, R-3m): highest zone-centre phonon 172.5 cm⁻¹ (film, Raman scattering at 633 nm).", "Measured: standard entropy 308.25 J/(mol K) (layered tetradymite-like, 298 K, silver-saturated, extrapolated from 455-505 K, EMF of galvanic cells)."], "structure": {"cell": {"a": 4.26, "c": 41.376}, "sites": [["Ge", "3a", 0, 0, 0], ["Sb", "6c", 0, 0, 0.4224], ["Te", "6c", 0, 0, 0.1302], ["Te", "6c", 0, 0, 0.2928]], "relaxed_in": "r²SCAN+rVV10", "starting_structure": "a calculated one from the Alexandria database"}, "ground_state": {"method": "r²SCAN+rVV10", "program": "dft", "energy_above_hull_meV_per_atom": 8, "magnetic_order": "none"}, "notes_on_the_results": {"notes": ["The optical frequencies at Γ are without the shift of the longitudinal modes, which takes none above the highest.", "The zone's boundary is listed only where a wave doubles the cell. The softest mode there has 43% of its kinetic energy on Sb, 39% on Te and 18% on Ge, and moves the atoms mostly perpendicular to c. Ge moves furthest.", "The spectrum has no gap wider than 6 cm⁻¹.", "The displacements are rough, since they rest on long waves that slide layers, chains or molecules past one another."]}, "run_times": {"this_property": ["r²SCAN+rVV10 single point (7 atoms, 392 k-points): 40 s on 4 vCPUs (AMD EPYC).", "r²SCAN+rVV10 single point, 28 runs: from 35 s (7 atoms, 392 k-points) to 2.9 min (14 atoms, 196 k-points) on 16 vCPUs, summing to 41 min.", "r²SCAN DFPT permittivity and Born charges with their ground state (7 atoms, 196 k-points, 7,488-point k-mesh for the field's response in a reduced basis): 34 min on 32 vCPUs (Intel Xeon).", "phonopy, phonon spectrum and thermal properties from given force constants (7 atoms): 2 s on 4 vCPUs (Intel Xeon).", "phonopy, phonon density of states from given force constants (7 atoms): 1 s on 4 vCPUs (Intel Xeon).", "phonopy, phonon dispersion from given force constants (7 atoms): 2 s on 4 vCPUs (Intel Xeon).", "Together these used 29 vCPU-hours."]}}